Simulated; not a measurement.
{"formula": "K2ZrSe2S", "space_group": "C2/c", "property": "refractive index and optical absorption", "method": {"name": "r²SCAN+rVV10 by independent particles, moved to HSE06's gap, without excitons, local fields, phonons or spin–orbit coupling", "program": "dft", "known_error": "In our tests on 54 crystals with direct gaps over 1.2 eV, it missed the refractive index measured below the gap by 3% on average, while Abbe numbers were about a quarter too high, and absorption near the edge was often only half the measured."}, "notes": ["The onsets share the error of HSE06's gap. In our tests on 150 semiconductors to which it gave 1 to 4 eV, HSE06 missed the measured gap by 0.3 eV on average, and was up to about 1 eV too narrow in ionic ones.", "Coordinates of k are in the reciprocal axes of the conventional cell.", "The remaining notes are on the crystal's structure and ground state.", "The gap in r²SCAN+rVV10 is typically 20 to 30% too narrow, by our tests."], "structure": {"cell": {"a": 12.425, "b": 8.303, "c": 7.211, "beta": 98.04}, "sites": [["K", "8f", 0.155, 0.1536, 0.1799], ["Zr", "4e", 0, 0.5899, 0.25], ["Se", "8f", 0.1453, 0.4634, 0.5063], ["S", "4e", 0, 0.8709, 0.25]], "relaxed_in": "r²SCAN+rVV10", "starting_structure": "a calculated one from the Open Quantum Materials Database"}, "values": {"refractive_index_at_long_wavelengths": 2.2, "electronic_permittivity": 4.84, "refractive_index_at_589_nm": 2.44, "refractive_index_at_589_nm_by_polarisation": {"nearly perpendicular to the bc plane": 2.26, "along b": 2.27, "at 3° from c": 2.75}, "birefringence_at_long_wavelengths": 0.204, "birefringence_at_589_nm": 0.493, "abbe_number": null, "onset_of_direct_absorption_at_1_per_μm_eV": 2.46, "onset_above_band_gap_eV": 0.09, "onset_of_direct_absorption_at_10_per_μm_eV": 2.52, "direct_absorption_at_589_nm_per_μm": 0, "efficiency_of_an_ideal_solar_cell_0.5_μm_thick_by_direct_absorption_percent": 12.6}, "ground_state": {"method": "r²SCAN+rVV10", "program": "dft", "energy_above_hull_meV_per_atom": 36, "magnetic_order": "none"}, "notes_on_the_results": {"notes": ["Every transition is moved up by 0.50 eV, which makes the least direct gap 2.46 eV, as in HSE06. The band gap in HSE06 is 2.36 eV, and without phonons nothing is absorbed between the two.", "The transition across r²SCAN+rVV10's least direct gap, at the zone-boundary point k = (1, 0, 0), is allowed: its Kane energy 2|p|²/m is 1.13 eV, as a mean over polarisations.", "Some polarisation reaches 1 per μm at 2.46 eV, and at 3.12 eV all of them do, a spread of 0.66 eV. The first polarisation lies along c and the last along b, 90° apart.", "Up to 9 eV, the mean ε₂, smoothed by 0.1 eV, has peaks of 2.9 at 2.6 eV, 5.7 at 4.6 eV, 6.2 at 5.7 eV and 4.6 at 7.5 eV.", "The mean index rises by 0.7157 from 656 to 486 nm, for an Abbe number of 2.0, which doesn't count, since the crystal absorbs at or near those wavelengths.", "Sunlight (AM1.5G) offers 8.0 mA/cm² above the band gap of 2.36 eV, of which a film 500 nm thick on a mirror, with no reflection at its front, absorbs 6.7 by direct transitions. With only the radiative loss of a perfect absorber with that gap, a film's efficiency would be 12.6%."]}, "run_times": {"this_property": ["HSE06 single point with band energies (12 atoms, 36 k-points, bands at 1 k-point): 26 s on 16 vCPUs (Intel Xeon).", "r²SCAN+rVV10 single point with independent-particle optics (12 atoms, 48 k-points, 12-point k-mesh for the optics, 143 bands, k·p interpolation between the k-points): 75 s on 4 vCPUs (Intel Xeon).", "r²SCAN+rVV10 single point with independent-particle optics (12 atoms, 48 k-points, 1 k-point for the optics, 34 empty bands): 45 s on 4 vCPUs (Intel Xeon).", "Together these used 15 vCPU-minutes."]}}